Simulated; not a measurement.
{"formula": "FrZnBr3", "space_group": "C2/m", "property": "electric field gradients and quadrupole couplings", "method": {"name": "r²SCAN+rVV10", "program": "dft", "known_error": "In our tests on 74 crystals, 83 quadrupole couplings of various elements lay typically 10% from the measured ones, and within 25% four times in five, though small ones can be far off."}, "notes": ["The gradients are for atoms at rest. Vzz is the tensor's principal value of largest size. A coupling is the size of eQVzz/h, for the isotope's tabulated quadrupole moment Q (Stone, IAEA, INDC(NDS)-0833, 2021). A site's number counts its element's sites in the structure's order.", "We haven't compared a gradient at Fr with measurement, so the known error doesn't cover it.", "The values leave out spin–orbit coupling.", "The remaining notes are on the crystal's structure and ground state.", "Nearly all the compounds of Fr from which the hull is built are copies of like elements' compounds, so a missing competing phase is likelier than usual.", "The gap of a halide in r²SCAN+rVV10 is typically 25 to 35% too narrow, by our tests.", "With spin–orbit coupling a gap in r²SCAN+rVV10 is usually too narrow, so it needn't be nearer the real one than the gap without."], "caution": "Some of these results are doubtful; see the notes after them.", "structure": {"cell": {"a": 11.791, "b": 10.193, "c": 5.881, "beta": 89.86}, "sites": [["Fr", "4i", 0.1755, 0, 0.7357], ["Zn", "4g", 0, 0.339, 0], ["Br", "4i", 0.3911, 0, 0.2254], ["Br", "8j", 0.1175, 0.2126, 0.2394]], "relaxed_in": "r²SCAN+rVV10", "starting_structure": "a guess, made by putting other elements into another crystal's structure, with its cell estimated from like compounds, by learned potentials and a fit to DFT's volumes"}, "values": {"sites": {"Fr": {"Vzz_1e21_V_per_m2": 7.84, "asymmetry": 0.53}, "Zn": {"Vzz_1e21_V_per_m2": 3.53, "asymmetry": 0.81, "isotope": "67Zn", "quadrupole_coupling_size_MHz": 10.4, "highest_NQR_line_MHz": 2.84}, "Br1": {"Vzz_1e21_V_per_m2": -22.2, "asymmetry": 0.03, "Vzz_axis": "at 89° to its shortest bond (to Zn)", "isotope": "79Br", "quadrupole_coupling_size_MHz": 165, "highest_NQR_line_MHz": 82.7}, "Br2": {"Vzz_1e21_V_per_m2": 25.2, "asymmetry": 0.18, "Vzz_axis": "towards a neighbouring Zn", "isotope": "79Br", "quadrupole_coupling_size_MHz": 188, "highest_NQR_line_MHz": 94.5}}}, "ground_state": {"method": "r²SCAN+rVV10", "program": "dft", "energy_above_hull_meV_per_atom": 0, "magnetic_order": "none"}, "notes_on_the_results": {"notes": ["By Löwdin's projections, Br1's p orbital along the axis of Vzz holds 1.97 electrons, and the two across it 1.82 each on average; Br2's p orbital along the axis of Vzz holds 1.77 electrons, and the two across it 1.95 each on average. These counts move charge from anions to cations, so they compare only between sites with like neighbours, and to about 0.03 electron. In our tests an imbalance of under 0.2 electron followed the gradient poorly.", "Where the asymmetry is near 1, Vzz's sign and axis say little."]}, "run_times": {"this_property": ["r²SCAN+rVV10 single point with electric field gradients (10 atoms, 120 k-points): 7 s on 16 vCPUs (Intel Xeon).", "r²SCAN+rVV10 single point (10 atoms, 120 k-points): 11 s on 16 vCPUs (Intel Xeon).", "Together these used 4.8 vCPU-minutes."]}}